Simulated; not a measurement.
{"material": "amorphous SiO₂/largely crystalline HfO₂ with an oxide layer of 75% P and 25% Dy", "family": "dipole layers between amorphous silica and largely crystalline hafnia", "design": {"dopant": "Dy", "codopant": "P", "share": 75}, "added_cations_1e14_per_cm2": {"Dy": 1.81, "P": 5.44}, "method": "Learned potentials made this structure. NEP89 quenched the two films, and PET-MAD relaxed them, and then, with every mass set to 25 u, melted the middle of the stack at 5000 K, held it at 3200 K for 4.5 ps, cooled it to 1400 K in 9 ps and then to 100 K, and relaxed it. r²SCAN in our DFT code at 500 eV (PAW, Γ point, dipole correction) then relaxed it for up to 12 steps, towards 0.12 eV/Å. Atoms tagged 0 stayed where the potentials put them, and those tagged 2 moved as one body. The undoped stacks' and crystalline oxides' values were calculated beforehand in our DFT code, with the same PAW files. A threshold shift is the vacuum step of a blank, which is the same stack with a layer of HfO₂, less this stack's. The learned potential is poor for open 4f shells, so it melted Y in place of Dy, and only the DFT relaxation tells the two apart. There Dy is trivalent, with its 4f electrons held in the core, so their levels are left out of the gap. In trials with P alone, no chain of bonds joined the silica to the hafnia in 3 of 16 cells. The shift of such a cell is that of two separate faces with the oxide between them, and not of a bonded gate stack.", "check_against_measurements": "This method missed its check: for six elements, differences between mean shifts were 0.32 V off, where 0.25 was allowed and predicting no change gives 0.44. That supports a large change's direction, and not its size. The other quantities are unchecked. Measured with Dy alone, in other stacks: about −0.25 V from a 1 nm cap, of which an unknown share reached the interface (Van Elshocht et al., Journal of Vacuum Science and Technology B 27, 209, 2009). No measured shift was compared for P.", "limits": "There is no silicon channel, gate metal or fixed charge, and the layer was put at the interface by hand. The potentials have no explicit long-range electrostatics. PET-MAD's energies favour large dipoles more than r²SCAN's do, so it probably exaggerates differences between layers. The slab's free faces can set its gap. The melt's height is fixed by an assumed volume for each oxide, which the added thickness mostly repeats.", "note": "This is one small glass. Its step scatters from glass to glass by 0.6 to 1.2 V, depending on the layer, so only the mean of many is a prediction. A state's shares are as our DFT code divides it among the atoms, and another division would give other shares.", "caution": "Some of these results are doubtful; see the notes after them.", "zero_of_the_shifts": "The blank only adds HfO₂ to HfO₂, which should shift nothing, yet its vacuum step lies 0.26 ± 0.05 V from that of the stack with no layer, for an unknown cause. So the zero of these shifts is unsure by about that much, and those from the blank were mostly more negative than the measured ones.", "threshold_shift_of_all_cells_V": {"mean": -0.463, "standard_error": 0.103, "cells": 126, "mean_from_the_stack_with_no_layer": -0.189}, "r2SCAN": {"vacuum_step_hafnia_less_silica_eV": -0.137, "slab_gap_eV": 4.036, "highest_filled_state_shares": {"O": 0.96, "Si": 0.0, "Hf": 0.04, "P": 0.0, "Dy": 0.0}, "lowest_empty_state_shares": {"O": 0.41, "Si": 0.0, "Hf": 0.57, "P": 0.01, "Dy": 0.01}, "threshold_shift_V": -1.034, "largest_force_left_eV_per_angstrom": 0.043, "dopants": {"Dy": {"effective_coordination_number": 3.99, "oxygen_bond_angstrom": 2.184, "share_of_its_oxygens_on_Si": 0.12, "share_of_its_oxygens_on_Hf": 0.25}, "P": {"effective_coordination_number": 3.94, "oxygen_bond_angstrom": 1.54, "share_of_its_oxygens_on_Si": 0.04, "share_of_its_oxygens_on_Hf": 0.7}}, "Si_O_Si_bridges": 47, "oxygens_on_one_Si": 2, "O_O_bonds": 0}, "structure_from_the_learned_potentials": {"cell_angstrom": [10.5, 10.5, 30.0], "elements": "O O O O O Si Si O O O O O O O Si O O Si O O O Si Si Si Si O O Si O O O Si O Si O O O O O O O Si O O O Si O Si O O Si Si O O Si O Si O O Si Si O O O Si O Si O O Si O Si Hf Hf Hf Hf Hf O O O O Hf O O Hf O Hf Hf Hf O O O O Hf O Hf O O O O O O O O O O O O O O O Hf Hf O Hf O Hf O O O Hf O Hf O O O O Hf O Hf O Hf Hf Hf O O O O O O O O O Hf O P Dy O P O O P O O O O O O P P O O P O O O O Dy O O", "tags": "11101111001111100001111010001011000001101101100001000001001011000110000121212121212221212211122211122221221121121221221211112211111121221221221111111111111111111111111111", "positions_angstrom": [[2.887, 8.569, 12.731], [2.336, 7.461, 10.378], [2.19, 4.656, 10.083], [6.349, 4.383, 5.801], [7.015, 8.92, 9.404], [3.137, 7.253, 11.776], [1.926, 4.587, 11.684], [4.717, 7.225, 11.46], [3.03, 7.819, 6.153], [0.044, 4.913, 8.531], [10.264, 0.346, 9.914], [8.131, 3.816, 12.113], [6.276, 3.706, 20.416], [5.949, 5.047, 11.516], [2.468, 9.985, 12.098], [4.617, 9.996, 6.321], [5.6, 1.878, 5.807], [1.66, 4.864, 8.588], [2.139, 3.711, 7.555], [2.443, 5.941, 12.414], [8.158, 9.848, 11.807], [6.601, 3.595, 11.613], [2.454, 8.75, 9.415], [7.954, 4.515, 6.065], [6.089, 6.536, 10.923], [3.749, 8.804, 8.502], [10.024, 2.492, 7.487], [2.183, 3.877, 5.934], [6.435, 2.825, 10.186], [4.959, 3.397, 7.88], [0.862, 10.314, 12.378], [9.558, 3.356, 11.531], [3.728, 3.622, 5.504], [8.817, 10.15, 6.201], [9.662, 0.844, 5.469], [1.021, 2.878, 5.339], [1.15, 9.013, 8.5], [5.834, 2.799, 12.842], [6.235, 6.463, 9.304], [2.187, 6.271, 7.992], [0.328, 4.29, 11.931], [3.055, 2.06, 11.358], [5.723, 0.973, 8.28], [9.472, 8.438, 9.96], [2.601, 9.956, 10.48], [6.803, 7.678, 8.352], [1.872, 5.429, 5.526], [10.202, 9.527, 8.984], [5.679, 7.827, 7.183], [3.322, 0.828, 12.41], [5.149, 3.364, 6.252], [10.038, 2.383, 5.859], [9.385, 9.998, 7.702], [8.171, 4.303, 7.68], [5.798, 0.552, 6.698], [4.023, 2.095, 10.074], [9.48, 3.697, 8.428], [8.848, 3.365, 5.319], [1.526, 1.906, 10.817], [4.233, 8.568, 6.988], [8.02, 8.692, 10.709], [9.315, 3.186, 9.942], [7.244, 10.468, 6.318], [8.555, 5.945, 5.548], [9.135, 7.288, 6.268], [2.959, 3.44, 12.205], [5.296, 2.331, 9.09], [8.223, 7.359, 7.627], [0.26, 7.228, 6.445], [1.817, 6.752, 6.481], [8.934, 8.699, 5.466], [0.332, 0.921, 11.272], [1.062, 1.378, 24.245], [3.12, 5.912, 19.405], [3.656, 3.128, 23.16], [8.294, 8.48, 20.201], [8.904, 6.628, 23.137], [1.13, 2.831, 20.528], [2.54, 4.877, 22.864], [9.078, 3.132, 21.002], [7.785, 4.879, 22.852], [6.488, 10.091, 18.136], [5.027, 3.132, 24.634], [7.469, 10.122, 24.67], [6.321, 1.376, 24.256], [1.172, 0.041, 20.568], [3.657, 6.63, 23.157], [5.337, 5.154, 16.734], [8.902, 10.128, 23.136], [2.213, 3.126, 24.681], [7.599, 8.516, 14.424], [6.989, 5.094, 17.889], [5.124, 0.891, 16.92], [6.322, 4.878, 24.254], [10.271, 3.128, 24.612], [1.066, 4.875, 24.247], [6.447, 8.744, 16.564], [4.439, 4.219, 18.822], [8.15, 9.072, 18.388], [5.066, 1.384, 22.675], [5.067, 8.378, 22.673], [7.47, 6.628, 24.668], [2.212, 6.628, 24.674], [3.639, 10.004, 21.021], [7.786, 8.377, 22.849], [10.313, 1.381, 22.655], [8.44, 7.056, 16.244], [9.802, 0.782, 16.011], [10.314, 8.382, 22.657], [0.77, 4.945, 15.753], [2.272, 6.932, 16.142], [6.323, 8.375, 24.252], [7.461, 5.297, 19.883], [7.47, 3.129, 24.67], [1.065, 8.379, 24.244], [1.412, 6.135, 20.592], [3.655, 10.131, 23.156], [5.026, 10.131, 24.628], [4.006, 6.72, 21.008], [2.211, 10.128, 24.678], [2.836, 1.322, 20.361], [8.847, 6.417, 21.026], [10.081, 1.378, 20.53], [6.511, 9.712, 20.209], [10.272, 6.629, 24.611], [5.026, 6.63, 24.633], [9.378, 4.944, 19.046], [1.288, 8.42, 20.643], [1.751, 5.256, 17.967], [1.307, 0.812, 17.052], [6.588, 7.093, 20.023], [3.308, 8.367, 17.178], [8.903, 3.129, 23.137], [0.092, 4.623, 20.617], [2.538, 1.38, 22.862], [10.314, 4.876, 22.659], [4.895, 1.73, 19.524], [2.541, 8.382, 22.864], [5.064, 4.883, 22.674], [2.376, 1.442, 18.51], [10.27, 10.134, 24.61], [7.785, 1.377, 22.859], [8.976, 10.264, 21.034], [4.945, 8.499, 20.422], [1.654, 9.488, 17.182], [4.197, 0.621, 15.778], [8.537, 10.356, 13.805], [3.357, 4.677, 16.082], [6.048, 2.35, 14.34], [10.243, 8.236, 19.676], [4.889, 1.275, 14.482], [4.933, 3.199, 19.907], [7.346, 1.566, 14.39], [10.059, 1.498, 18.314], [3.96, 9.619, 15.595], [4.321, 6.559, 17.799], [2.591, 7.924, 19.156], [7.692, 1.169, 17.505], [7.183, 7.726, 15.69], [2.049, 5.422, 16.426], [4.687, 9.167, 18.494], [6.139, 6.551, 15.478], [9.049, 1.658, 17.083], [3.741, 3.236, 20.955], [9.773, 1.826, 12.128], [7.41, 7.341, 11.432], [5.905, 3.494, 15.315], [9.328, 5.198, 16.927], [2.811, 1.309, 15.786], [9.019, 3.088, 16.611]]}, "structure_after_r2SCAN": {"cell_angstrom": [10.5, 10.5, 30.0], "elements": "O O O O O Si Si O O O O O O O Si O O Si O O O Si Si Si Si O O Si O O O Si O Si O O O O O O O Si O O O Si O Si O O Si Si O O Si O Si O O Si Si O O O Si O Si O O Si O Si Hf Hf Hf Hf Hf O O O O Hf O O Hf O Hf Hf Hf O O O O Hf O Hf O O O O O O O O O O O O O O O Hf Hf O Hf O Hf O O O Hf O Hf O O O O Hf O Hf O Hf Hf Hf O O O O O O O O O Hf O P Dy O P O O P O O O O O O P P O O P O O O O Dy O O", "tags": "11101111001111100001111010001011000001101101100001000001001011000110000121212121212221212211122211122221221121121221221211112211111121221221221111111111111111111111111111", "positions_angstrom": [[2.863, 8.584, 12.723], [2.345, 7.468, 10.377], [2.22, 4.659, 10.071], [6.349, 4.383, 5.801], [7.023, 8.931, 9.375], [3.152, 7.274, 11.777], [1.98, 4.601, 11.682], [4.729, 7.263, 11.453], [3.03, 7.819, 6.153], [0.044, 4.913, 8.531], [10.301, 0.363, 9.878], [8.208, 3.949, 12.02], [6.819, 3.506, 19.951], [5.956, 5.059, 11.489], [2.472, 9.998, 12.087], [4.617, 9.996, 6.321], [5.6, 1.878, 5.807], [1.66, 4.864, 8.588], [2.139, 3.711, 7.555], [2.488, 5.953, 12.406], [8.222, 9.897, 11.713], [6.699, 3.648, 11.495], [2.453, 8.753, 9.414], [7.954, 4.515, 6.065], [6.091, 6.558, 10.921], [3.749, 8.804, 8.502], [10.024, 2.492, 7.487], [2.183, 3.877, 5.934], [6.539, 2.915, 10.05], [4.959, 3.397, 7.88], [0.855, 10.344, 12.347], [9.621, 3.4, 11.508], [3.728, 3.622, 5.504], [8.817, 10.15, 6.201], [9.662, 0.844, 5.469], [1.021, 2.878, 5.339], [1.15, 9.013, 8.5], [6.032, 2.695, 12.635], [6.227, 6.472, 9.298], [2.187, 6.271, 7.992], [0.382, 4.328, 11.916], [3.111, 2.073, 11.365], [5.723, 0.973, 8.28], [9.484, 8.424, 9.936], [2.599, 9.962, 10.471], [6.803, 7.678, 8.352], [1.872, 5.429, 5.526], [10.202, 9.527, 8.984], [5.679, 7.827, 7.183], [3.327, 0.829, 12.404], [5.149, 3.364, 6.252], [10.038, 2.383, 5.859], [9.385, 9.998, 7.702], [8.171, 4.303, 7.68], [5.798, 0.552, 6.698], [4.121, 2.106, 10.117], [9.48, 3.697, 8.428], [8.848, 3.365, 5.319], [1.596, 1.918, 10.774], [4.233, 8.568, 6.988], [8.032, 8.708, 10.682], [9.374, 3.162, 9.928], [7.244, 10.468, 6.318], [8.555, 5.945, 5.548], [9.135, 7.288, 6.268], [3.004, 3.451, 12.2], [5.342, 2.348, 9.08], [8.223, 7.359, 7.627], [0.26, 7.228, 6.445], [1.817, 6.752, 6.481], [8.934, 8.699, 5.466], [0.375, 0.97, 11.214], [1.661, 1.165, 23.826], [3.634, 5.694, 19.022], [4.256, 2.915, 22.741], [8.836, 8.355, 19.706], [9.504, 6.415, 22.718], [1.678, 2.632, 20.107], [3.139, 4.664, 22.445], [9.634, 2.932, 20.59], [8.384, 4.666, 22.433], [6.937, 10.054, 17.804], [5.626, 2.919, 24.214], [8.069, 9.909, 24.251], [6.921, 1.163, 23.837], [1.724, -0.18, 20.169], [4.257, 6.417, 22.738], [5.862, 4.969, 16.408], [9.502, 9.915, 22.717], [2.813, 2.912, 24.262], [8.168, 8.332, 14.178], [7.518, 4.898, 17.518], [5.506, 0.74, 16.568], [6.921, 4.665, 23.834], [10.871, 2.914, 24.193], [1.665, 4.662, 23.828], [6.948, 8.633, 16.268], [4.959, 3.981, 18.362], [8.709, 9.186, 17.987], [5.666, 1.171, 22.256], [5.666, 8.165, 22.254], [8.07, 6.415, 24.249], [2.812, 6.415, 24.255], [4.214, 9.811, 20.616], [8.385, 8.164, 22.43], [10.913, 1.168, 22.236], [8.942, 6.936, 16.07], [10.19, 0.602, 15.655], [10.914, 8.169, 22.238], [1.317, 4.817, 15.276], [2.829, 6.774, 15.714], [6.922, 8.162, 23.833], [8.03, 5.106, 19.478], [8.069, 2.916, 24.251], [1.665, 8.166, 23.825], [1.956, 5.933, 20.206], [4.254, 9.918, 22.737], [5.625, 9.918, 24.209], [4.604, 6.471, 20.574], [2.81, 9.915, 24.258], [3.383, 1.095, 19.955], [9.455, 6.171, 20.608], [10.638, 1.188, 20.131], [7.03, 9.535, 19.83], [10.872, 6.416, 24.192], [5.625, 6.416, 24.214], [9.915, 4.726, 18.621], [1.763, 8.208, 20.249], [2.226, 5.126, 17.533], [1.716, 0.56, 16.708], [7.199, 6.935, 19.559], [3.802, 8.175, 16.848], [9.502, 2.916, 22.718], [0.622, 4.435, 20.202], [3.138, 1.167, 22.443], [10.913, 4.663, 22.24], [5.468, 1.511, 19.088], [3.14, 8.168, 22.444], [5.664, 4.67, 22.255], [2.853, 1.181, 18.116], [10.869, 9.921, 24.191], [8.385, 1.164, 22.44], [9.553, 10.058, 20.626], [5.492, 8.283, 20.012], [2.103, 9.251, 16.825], [4.589, 0.409, 15.438], [8.962, 10.253, 13.664], [3.875, 4.511, 15.688], [6.389, 2.181, 14.077], [10.77, 8.025, 19.199], [5.276, 1.064, 14.153], [5.483, 2.986, 19.458], [7.714, 1.464, 14.071], [10.498, 1.333, 17.941], [4.426, 9.406, 15.244], [4.833, 6.384, 17.456], [3.119, 7.718, 18.803], [8.095, 1.186, 17.111], [7.704, 7.585, 15.448], [2.58, 5.271, 15.995], [5.183, 9.024, 18.125], [6.676, 6.412, 15.197], [9.498, 1.551, 16.714], [4.307, 3.03, 20.51], [9.843, 1.875, 12.085], [7.415, 7.364, 11.401], [6.28, 3.294, 15.079], [9.952, 5.071, 16.536], [3.183, 1.049, 15.411], [9.606, 2.961, 16.198]]}, "notes_on_the_results": {"known_limit": "Where our DFT code holds a lanthanide's 4f shell in the core, it uses pslibrary's PAW files with an added f projector. That projector was set by agreement with VASP, so a repeat in VASP isn't wholly independent. "}, "run_times": ["melt and quench of 2 cells with the learned potential PET-MAD, 64 runs (170 atoms): 3,767 to 6,128 s each on 4 vCPUs (AMD EPYC).", "r²SCAN relaxation in our DFT code, 128 runs (170 atoms): 126 to 942 s each on 16 vCPUs (AMD EPYC, Intel Xeon).", "HSE06 single point in our DFT code, 4 runs (170 atoms): 458 to 932 s each on 16 vCPUs (AMD EPYC, Intel Xeon)."]}